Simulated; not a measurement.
{"formula": "Au5InGe", "space_group": "P4/mmm", "property": "relaxed structure and formation energy", "method": {"name": "r²SCAN", "program": "dft", "known_error": "On alloys and other crystals with few anions or none in our tests, it missed measured formation enthalpies by 0.05 eV per atom and volumes by 1.5% on average. Its competing phases and elements may have used any of our builds. Put on one zero, their energies agreed within 0.13 meV per atom in nine of ten, but about one magnetic run in fifty ended in another state."}, "notes": ["A learned potential took the relaxation's first steps, and DFT finished it. No distortion of lower symmetry was looked for, except any that an order of spins or orbitals brings, so the crystal may be unstable against one.", "The values with spin–orbit coupling rest on a further run, with no atom moved. All the others leave it out.", "The hull is built from a list of measured and predicted phases of these elements, in the same method. Most of those were relaxed by a learned potential and then loosely by DFT, which in a few left the potential's cell as it was.", "In our tests the cohesive energies of 22 transition metals missed by 0.4 eV per atom on average, and a compound carries its elements' errors in proportion.", "The states at the Fermi level are averaged over about 0.1 eV.", "A label such as Au1 counts that element's sites, in the structure's order.", "The formation energy is relative to fcc Au, tetragonal In and diamond Ge.", "Our list of phases has no other structure of this formula, so none was compared."], "structure": {"cell": {"a": 4.368, "c": 6.903}, "sites": [["Au", "1a", 0, 0, 0], ["Au", "4i", 0, 0.5, 0.2827], ["In", "1c", 0.5, 0.5, 0], ["Ge", "1b", 0, 0, 0.5]], "relaxed_in": "r²SCAN", "before_relaxation": {"source": "a calculated one from the Alexandria database", "space_group": "P4/mmm", "cell": {"a": 4.435, "c": 6.943}, "sites": [["Au", "1a", 0, 0, 0], ["Au", "4i", 0, 0.5, 0.2829], ["In", "1c", 0.5, 0.5, 0], ["Ge", "1b", 0, 0, 0.5]]}}, "values": {"formation_energy_eV_per_atom": -0.019, "energy_above_hull_meV_per_atom": 63, "cohesive_energy_eV_per_atom": 3.36, "band_gap_eV": 0.0, "states_at_fermi_level_per_eV_per_atom": 0.31, "unenhanced_sommerfeld_coefficient_mJ_per_K2_per_mol_of_atoms": 0.74, "density_g_per_cm3": 14.78, "volume_Å3_per_atom": 18.82, "magnetic_order": "none", "formation_energy_with_spin_orbit_eV_per_atom": -0.017, "band_gap_with_spin_orbit_eV": 0.0, "states_at_fermi_level_with_spin_orbit_per_eV_per_atom": 0.32, "dimensions_of_bonding": 3, "is_polar": false, "nearest_neighbours_Å": {"Au–Ge": 2.65, "Au–Au": 2.93, "Au–In": 2.93}, "neighbours": {"Au1": "8 Au at 2.93 Å and 4 In at 3.09 Å", "Au2": "2 Ge at 2.65 Å (111° apart), 7 Au (2 at 2.93, 1 at 3.00 and 4 at 3.09 Å) and 2 In at 2.93 Å", "In": "12 Au (8 at 2.93 and 4 at 3.09 Å) [cuboctahedron]", "Ge": "8 Au at 2.65 Å [cube]"}, "lowest_mixture_of_other_formulas": [{"formula": "Au5In", "space_group": "R32", "share_of_atoms": 0.857, "formation_energy_eV_per_atom": -0.095, "structure_is_from": "Alexandria"}, {"formula": "Ge", "share_of_atoms": 0.143}], "energy_above_that_mixture_meV_per_atom": 63}, "notes_on_the_results": {"notes": ["No lower state came from starting with parallel spins."]}, "run_times": {"relaxation_and_ground_state": ["The learned potential PET-MAD, first guess at the structure, which DFT may not use (7 atoms): 10 s on 4 vCPUs (AMD EPYC).", "r²SCAN single point, 5 runs (7 atoms): from 7 s (256 k-points, light settings) to 14 s (640 k-points) on 4 vCPUs (AMD EPYC), summing to 55 s.", "r²SCAN relaxation (7 atoms, 294 k-points, 7 steps): 21 s on 4 vCPUs (AMD EPYC).", "r²SCAN relaxation (7 atoms, 640 k-points, 6 steps): 10 s on 16 vCPUs (AMD EPYC).", "r²SCAN single point with band energies (7 atoms, 384 k-points, bands at 160 k-points): 21 s on 4 vCPUs (AMD EPYC).", "r²SCAN single point with density of states (7 atoms, 245 k-points, 1,960-point k-mesh for the density of states): 15 s on 4 vCPUs (AMD EPYC).", "r²SCAN+SOC single point with density of states (7 atoms, 245 k-points, 1,960-point k-mesh for the density of states): 21 s on 16 vCPUs (AMD EPYC).", "Together these used 16 vCPU-minutes."]}}